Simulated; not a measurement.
{"formula": "C8H20NiO8", "space_group": "P-1", "property": "effective masses", "method": {"name": "r²SCAN+rVV10 without spin–orbit coupling or phonons, as the bare bands' conductivity masses, averaged over each edge's carriers at 300 K", "program": "The DFT code and BoltzTraP2 26.3.1", "known_error": "We have no test on magnets or on bands as narrow as its electrons' and holes', whose masses depend strongly on the functional, and whose real carriers often hop as small polarons."}, "notes": ["A carrier's mass is the harmonic mean over directions.", "The distance to the next band is the least at one k-point, among the states within 0.1 eV of the edge.", "The moments are held in their order, which a real crystal may have lost at 300 K. Another order, even of nearly the same energy, can halve or double a heavy mass.", "Values are capped at 50 mₑ. A heavier mass is only rough, and the interpolation's noise can make it far too light.", "The remaining notes are on the crystal's structure and ground state.", "Without a U, the gap in r²SCAN+rVV10 of a compound with moments on an open d shell can be several times too narrow.", "r²SCAN+rVV10 can choose the wrong magnetic order, or give one to a crystal that really has none."], "caution": "Some of these results are doubtful; see the notes after them.", "structure": {"cell": {"a": 4.779, "b": 6.197, "c": 10.317, "alpha": 74.31, "beta": 85.83, "gamma": 77.16}, "sites": [["Ni", "1a", 0, 0, 0], ["H", "2i", 0.0761, 0.513, 0.3861], ["H", "2i", 0.177, 0.3263, 0.8189], ["H", "2i", 0.2259, 0.0945, 0.4013], ["H", "2i", 0.2543, 0.6479, 0.951], ["H", "2i", 0.2936, 0.6944, 0.5438], ["H", "2i", 0.4217, 0.0994, 0.8351], ["H", "2i", 0.3636, 0.5663, 0.2755], ["H", "2i", 0.4127, 0.2726, 0.5673], ["H", "2i", 0.4955, 0.7558, 0.9858], ["H", "2i", 0.4706, 0.8599, 0.6989], ["C", "2i", 0.1338, 0.2437, 0.1977], ["C", "2i", 0.2965, 0.4391, 0.3608], ["C", "2i", 0.3073, 0.2201, 0.3189], ["C", "2i", 0.4903, 0.3922, 0.4805], ["O", "2i", 0.0961, 0.6096, 0.8272], ["O", "2i", 0.2138, 0.159, 0.8325], ["O", "2i", 0.2312, 0.103, 0.1255], ["O", "2i", 0.3161, 0.7112, 0.0212]], "relaxed_in": "r²SCAN+rVV10", "starting_structure": "a measured one from the Crystallography Open Database"}, "values": {"electron_mass_mₑ": "over 50", "electron_masses_by_direction_mₑ": {"along a": 36, "at 4° from c": "over 50", "normal to the ac plane": "over 50"}, "electron_density_of_states_mass_mₑ": 16, "effective_density_of_conduction_states_at_300_K_per_cm3": 1.6e+21, "distance_to_the_next_conduction_band_of_its_spin_eV": 0.12, "hole_mass_mₑ": "over 50", "hole_masses_by_direction_mₑ": {"at 2° from a": 38, "at 24° from b": "over 50", "at 20° from the normal to the ab plane": "over 50"}, "hole_density_of_states_mass_mₑ": 16, "effective_density_of_valence_states_at_300_K_per_cm3": 1.7e+21, "distance_to_the_next_valence_band_of_its_spin_eV": 0.03}, "ground_state": {"method": "r²SCAN+rVV10", "program": "dft", "energy_above_hull_meV_per_atom": 55, "magnetic_order": "antiferromagnetic"}, "notes_on_the_results": {"notes": ["Electrons: 36.4 mₑ along a, 840 at 4° from c and 10000 normal to the ac plane, with a harmonic mean of 100. Their density-of-states mass, with all bands and valleys, is 15.6 mₑ. At the edge's own wavevector, the next band of its spin lies 0.17 eV higher. Among the states within 0.1 eV of the edge, that vertical distance falls to about 0.12 eV.", "Holes: 38.4 mₑ at 2° from a, 410 at 24° from b and 1100 at 20° from the normal to the ab plane, with a harmonic mean of 100. Their density-of-states mass, with all bands and valleys, is 16.4 mₑ. At the edge's own wavevector, the next band of its spin lies 0.07 eV lower. Among the states within 0.1 eV of the edge, that vertical distance falls to about 0.03 eV.", "The gap of these bands, 3.61 eV, is well under HSE06's, 6.10, but HSE06 can overstate the gaps of such compounds, so either may be the nearer.", "The magnetic cell is twice as large as the crystal's primitive cell. That folds the bands, so the next band can be the same one, brought from another wavevector.", "The remaining notes are on the crystal's structure and ground state.", "Its volume ends 7% smaller than in the measured structure from which it began. The calculation leaves out thermal and zero-point expansion."]}, "run_times": {"this_property": ["r²SCAN+rVV10 single point with band energies, 4 runs (74 atoms, 84 k-points, spin-polarised): from 49 s (bands at 40 k-points) to 2.4 min (bands at 320 k-points) on 16 vCPUs (AMD EPYC), summing to 6.4 min.", "BoltzTraP2, band interpolation and Boltzmann transport (74 atoms, 14 bands, 50 irreducible k-points): 4 s on 4 vCPUs (Intel Xeon).", "Together these used 1.7 vCPU-hours."]}}